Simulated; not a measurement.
{"series": "A free film of α (corundum, R-3c) Al2O3 with (01-12) faces, 8 layers of cations thick, at its crystal's own lattice, with n × (HF taken up) on each face of the cell", "what_changes": "the number n", "about": "These values are gathered from the members' own records, and the series may have further members that aren't given here. A pair of members is compared in the methods that have both. The methods disagree on it if two put it in opposite orders, each by more than any stated margin, and it's otherwise too close to tell if one is within that margin. Signs are counted likewise. A percentage is null where the mean size is within the margin. Agreement between methods doesn't show that they're right.", "quantities": [{"quantity": "the mean surface energy of its two faces, against free HF at 0 K, in J/m²", "methods_and_checks": ["Single points, in VASP unless another code is named, on r²SCAN+rVV10 structures that the learned potential PET-MAD searched, at 0 K with static nuclei. One-shot HSE06 is HSE06's energy and levels on r²SCAN+rVV10's orbitals, without self-consistency. It hasn't been checked against measurements. A search with twice the effort, from another seed, found a lower form, by over 0.02 J/m², in 3 of 34 films with an ending or moved ions that keep their phase. The largest gain was 0.09 J/m², or 8% of their mean surface energy. The records give the forms so found, but a film with no such start may have missed as much."], "members": [{"member": "n = 1", "note": "It lies on another cut of the crystal than the one that breaks the fewest bonds, on which it ended higher or left its phase. Like films may lie on either cut, and a difference between them can be mainly due to that. The bare film that its change counts from lies on another cut of the crystal, so that change includes rearranging the film from one cut to the other.", "r²SCAN+rVV10": 0.585, "r²SCAN": 0.422, "PBEsol": 0.428, "LDA": 0.44, "one-shot HSE06": 0.432}, {"member": "n = 2", "r²SCAN+rVV10": -0.777, "r²SCAN": -0.862, "PBEsol": -0.781, "LDA": -1.027, "one-shot HSE06": -0.72}], "agreement": {"margin": 0.02, "all methods": {"on_each_member's_sign": {"agree": 2, "disagree": 0}, "on_each_pair's_order": {"agree": 1, "disagree": 0}}, "r²SCAN against r²SCAN+rVV10": {"on_each_member's_sign": {"agree": 2, "disagree": 0}, "on_each_pair's_order": {"agree": 1, "disagree": 0}, "mean_difference": -0.124, "mean_absolute_difference_as_percent_of_the_mean_size": 18.2, "mean_absolute_difference_in_changes_between_members_as_percent_of_their_mean_size": 5.7}, "PBEsol against r²SCAN+rVV10": {"on_each_member's_sign": {"agree": 2, "disagree": 0}, "on_each_pair's_order": {"agree": 1, "disagree": 0}, "mean_difference": -0.0805, "mean_absolute_difference_as_percent_of_the_mean_size": 11.8, "mean_absolute_difference_in_changes_between_members_as_percent_of_their_mean_size": 11.2}, "LDA against r²SCAN+rVV10": {"on_each_member's_sign": {"agree": 2, "disagree": 0}, "on_each_pair's_order": {"agree": 1, "disagree": 0}, "mean_difference": -0.197, "mean_absolute_difference_as_percent_of_the_mean_size": 29.0, "mean_absolute_difference_in_changes_between_members_as_percent_of_their_mean_size": 7.7}, "one-shot HSE06 against r²SCAN+rVV10": {"on_each_member's_sign": {"agree": 2, "disagree": 0}, "on_each_pair's_order": {"agree": 1, "disagree": 0}, "mean_difference": -0.048, "mean_absolute_difference_as_percent_of_the_mean_size": 15.4, "mean_absolute_difference_in_changes_between_members_as_percent_of_their_mean_size": 15.4}}}, {"quantity": "the film's energy over the compound's usual crystal, against free HF at 0 K, in meV per cation", "methods_and_checks": ["Single points, in VASP unless another code is named, on r²SCAN+rVV10 structures that the learned potential PET-MAD searched, at 0 K with static nuclei. One-shot HSE06 is HSE06's energy and levels on r²SCAN+rVV10's orbitals, without self-consistency. It hasn't been checked against measurements. A search with twice the effort, from another seed, found a lower form, by over 0.02 J/m², in 3 of 34 films with an ending or moved ions that keep their phase. The largest gain was 0.09 J/m², or 8% of their mean surface energy. The records give the forms so found, but a film with no such start may have missed as much."], "members": [{"member": "n = 1", "note": "It lies on another cut of the crystal than the one that breaks the fewest bonds, on which it ended higher or left its phase. Like films may lie on either cut, and a difference between them can be mainly due to that. The bare film that its change counts from lies on another cut of the crystal, so that change includes rearranging the film from one cut to the other.", "r²SCAN+rVV10": 111.0, "r²SCAN": 80.0, "PBEsol": 81.3, "LDA": 83.4, "one-shot HSE06": 82.0}, {"member": "n = 2", "r²SCAN+rVV10": -147.4, "r²SCAN": -163.4, "PBEsol": -148.1, "LDA": -194.7, "one-shot HSE06": -136.6}], "agreement": {"margin": 3.0, "all methods": {"on_each_member's_sign": {"agree": 2, "disagree": 0}, "on_each_pair's_order": {"agree": 1, "disagree": 0}}, "r²SCAN against r²SCAN+rVV10": {"on_each_member's_sign": {"agree": 2, "disagree": 0}, "on_each_pair's_order": {"agree": 1, "disagree": 0}, "mean_difference": -23.5, "mean_absolute_difference_as_percent_of_the_mean_size": 18.2, "mean_absolute_difference_in_changes_between_members_as_percent_of_their_mean_size": 5.8}, "PBEsol against r²SCAN+rVV10": {"on_each_member's_sign": {"agree": 2, "disagree": 0}, "on_each_pair's_order": {"agree": 1, "disagree": 0}, "mean_difference": -15.2, "mean_absolute_difference_as_percent_of_the_mean_size": 11.8, "mean_absolute_difference_in_changes_between_members_as_percent_of_their_mean_size": 11.2}, "LDA against r²SCAN+rVV10": {"on_each_member's_sign": {"agree": 2, "disagree": 0}, "on_each_pair's_order": {"agree": 1, "disagree": 0}, "mean_difference": -37.4, "mean_absolute_difference_as_percent_of_the_mean_size": 29.0, "mean_absolute_difference_in_changes_between_members_as_percent_of_their_mean_size": 7.6}, "one-shot HSE06 against r²SCAN+rVV10": {"on_each_member's_sign": {"agree": 2, "disagree": 0}, "on_each_pair's_order": {"agree": 1, "disagree": 0}, "mean_difference": -9.1, "mean_absolute_difference_as_percent_of_the_mean_size": 15.4, "mean_absolute_difference_in_changes_between_members_as_percent_of_their_mean_size": 15.4}}}, {"quantity": "the film's gap, in eV", "methods_and_checks": ["Single points, in VASP unless another code is named, on r²SCAN+rVV10 structures that the learned potential PET-MAD searched, at 0 K with static nuclei. One-shot HSE06 is HSE06's energy and levels on r²SCAN+rVV10's orbitals, without self-consistency. The crystals' ionisation energies in HSE06, one-shot or self-consistent, against 9 from photoemission on oxides and GaN: 7% off on average (our mark is 10%), and 3 are too large in size; the changes between them are 71% off (mark 50%), and 24 of 27 go the right way. This missed our marks. A search with twice the effort, from another seed, found a lower form, by over 0.02 J/m², in 3 of 34 films with an ending or moved ions that keep their phase. The largest gain was 0.09 J/m², or 8% of their mean surface energy. The records give the forms so found, but a film with no such start may have missed as much. With hydrogen on the faces, the levels depend on which of several nearly tied arrangements is lowest. In 33 of our first 94 watered films with several forms, those within 0.1 eV of each other differed by over 0.5 eV in the vacuum's step, and by up to 1.9 eV, or 30% of an ionisation energy. One-shot gaps are wider than self-consistent ones by 10% in TiO2, 32% in CeO2, and within 5% of them in our other compounds that had both."], "members": [{"member": "n = 1", "note": "It lies on another cut of the crystal than the one that breaks the fewest bonds, on which it ended higher or left its phase. Like films may lie on either cut, and a difference between them can be mainly due to that. The bare film that its change counts from lies on another cut of the crystal, so that change includes rearranging the film from one cut to the other.", "r²SCAN+rVV10": 5.06, "one-shot HSE06": 6.03}, {"member": "n = 2", "r²SCAN+rVV10": 7.16, "one-shot HSE06": 8.27}], "agreement": {"margin": 0.05, "one-shot HSE06 against r²SCAN+rVV10": {"on_each_member's_sign": {"agree": 2, "disagree": 0}, "on_each_pair's_order": {"agree": 1, "disagree": 0}, "mean_difference": 1.04, "mean_absolute_difference_as_percent_of_the_mean_size": 17.0, "mean_absolute_difference_in_changes_between_members_as_percent_of_their_mean_size": 6.7}}}, {"quantity": "the crystal's ionisation energy through the film's faces, as their mean, in eV", "methods_and_checks": ["Single points, in VASP unless another code is named, on r²SCAN+rVV10 structures that the learned potential PET-MAD searched, at 0 K with static nuclei. One-shot HSE06 is HSE06's energy and levels on r²SCAN+rVV10's orbitals, without self-consistency. The crystals' ionisation energies in HSE06, one-shot or self-consistent, against 9 from photoemission on oxides and GaN: 7% off on average (our mark is 10%), and 3 are too large in size; the changes between them are 71% off (mark 50%), and 24 of 27 go the right way. This missed our marks. A search with twice the effort, from another seed, found a lower form, by over 0.02 J/m², in 3 of 34 films with an ending or moved ions that keep their phase. The largest gain was 0.09 J/m², or 8% of their mean surface energy. The records give the forms so found, but a film with no such start may have missed as much. With hydrogen on the faces, the levels depend on which of several nearly tied arrangements is lowest. In 33 of our first 94 watered films with several forms, those within 0.1 eV of each other differed by over 0.5 eV in the vacuum's step, and by up to 1.9 eV, or 30% of an ionisation energy. One-shot gaps are wider than self-consistent ones by 10% in TiO2, 32% in CeO2, and within 5% of them in our other compounds that had both."], "members": [{"member": "n = 1", "note": "It lies on another cut of the crystal than the one that breaks the fewest bonds, on which it ended higher or left its phase. Like films may lie on either cut, and a difference between them can be mainly due to that. The bare film that its change counts from lies on another cut of the crystal, so that change includes rearranging the film from one cut to the other.", "r²SCAN+rVV10": 7.14, "one-shot HSE06": 7.95}, {"member": "n = 2", "r²SCAN+rVV10": 9.85, "one-shot HSE06": 10.66}], "agreement": {"margin": 0.05, "one-shot HSE06 against r²SCAN+rVV10": {"on_each_member's_sign": {"agree": 2, "disagree": 0}, "on_each_pair's_order": {"agree": 1, "disagree": 0}, "mean_difference": 0.81, "mean_absolute_difference_as_percent_of_the_mean_size": 9.5, "mean_absolute_difference_in_changes_between_members_as_percent_of_their_mean_size": 0.0}}}, {"quantity": "the energy of the change from the bare film, against free HF at 0 K, in eV for each (HF taken up)", "methods_and_checks": ["Single points, in VASP unless another code is named, on r²SCAN+rVV10 structures that the learned potential PET-MAD searched, at 0 K with static nuclei. One-shot HSE06 is HSE06's energy and levels on r²SCAN+rVV10's orbitals, without self-consistency. It hasn't been checked against measurements. A search with twice the effort, from another seed, found a lower form, by over 0.02 J/m², in 3 of 34 films with an ending or moved ions that keep their phase. The largest gain was 0.09 J/m², or 8% of their mean surface energy. The records give the forms so found, but a film with no such start may have missed as much."], "members": [{"member": "n = 1", "note": "It lies on another cut of the crystal than the one that breaks the fewest bonds, on which it ended higher or left its phase. Like films may lie on either cut, and a difference between them can be mainly due to that. The bare film that its change counts from lies on another cut of the crystal, so that change includes rearranging the film from one cut to the other.", "r²SCAN+rVV10": -2.431, "r²SCAN": -2.324, "PBEsol": -2.133, "LDA": -2.419, "one-shot HSE06": -2.077}, {"member": "n = 2", "r²SCAN+rVV10": -2.249, "r²SCAN": -2.136, "PBEsol": -1.984, "LDA": -2.322, "one-shot HSE06": -1.913}], "agreement": {"margin": 0.03, "all methods": {"on_each_member's_sign": {"agree": 2, "disagree": 0}, "on_each_pair's_order": {"agree": 1, "disagree": 0}}, "r²SCAN against r²SCAN+rVV10": {"on_each_member's_sign": {"agree": 2, "disagree": 0}, "on_each_pair's_order": {"agree": 1, "disagree": 0}, "mean_difference": 0.11, "mean_absolute_difference_as_percent_of_the_mean_size": 4.7, "mean_absolute_difference_in_changes_between_members_as_percent_of_their_mean_size": 3.3}, "PBEsol against r²SCAN+rVV10": {"on_each_member's_sign": {"agree": 2, "disagree": 0}, "on_each_pair's_order": {"agree": 1, "disagree": 0}, "mean_difference": 0.282, "mean_absolute_difference_as_percent_of_the_mean_size": 12.0, "mean_absolute_difference_in_changes_between_members_as_percent_of_their_mean_size": 18.1}, "LDA against r²SCAN+rVV10": {"on_each_member's_sign": {"agree": 2, "disagree": 0}, "on_each_pair's_order": {"agree": 1, "disagree": 0}, "mean_difference": -0.0305, "mean_absolute_difference_as_percent_of_the_mean_size": 1.8, "mean_absolute_difference_in_changes_between_members_as_percent_of_their_mean_size": 46.7}, "one-shot HSE06 against r²SCAN+rVV10": {"on_each_member's_sign": {"agree": 2, "disagree": 0}, "on_each_pair's_order": {"agree": 1, "disagree": 0}, "mean_difference": 0.345, "mean_absolute_difference_as_percent_of_the_mean_size": 14.7, "mean_absolute_difference_in_changes_between_members_as_percent_of_their_mean_size": 9.9}}}, {"quantity": "the mean surface stress, in N/m", "methods_and_checks": ["Single points, in VASP unless another code is named, on r²SCAN+rVV10 structures that the learned potential PET-MAD searched, at 0 K with static nuclei. One-shot HSE06 is HSE06's energy and levels on r²SCAN+rVV10's orbitals, without self-consistency. It hasn't been checked against measurements. A search with twice the effort, from another seed, found a lower form, by over 0.02 J/m², in 3 of 34 films with an ending or moved ions that keep their phase. The largest gain was 0.09 J/m², or 8% of their mean surface energy. The records give the forms so found, but a film with no such start may have missed as much."], "members": [{"member": "n = 1", "note": "It lies on another cut of the crystal than the one that breaks the fewest bonds, on which it ended higher or left its phase. Like films may lie on either cut, and a difference between them can be mainly due to that. The bare film that its change counts from lies on another cut of the crystal, so that change includes rearranging the film from one cut to the other.", "r²SCAN+rVV10": 3.72}, {"member": "n = 2", "r²SCAN+rVV10": 0.15}]}]}